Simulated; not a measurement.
{"formula": "NbFePt6", "space_group": "P4/mmm", "property": "electric field gradients and quadrupole couplings", "method": {"name": "r²SCAN", "program": "dft", "known_error": "These runs use the DFT code's usual PAW data, as the ground state did."}, "notes": ["The gradients are for atoms at rest. Vzz is the tensor's principal value of largest size. A coupling is the size of eQVzz/h, for the isotope's tabulated quadrupole moment Q (Stone, IAEA, INDC(NDS)-0833, 2021). A site's number counts its element's sites in the structure's order.", "Spin–orbit coupling is left out, which can move the gradients at and beside Pt. In our tests it moved some heavy elements' by next to nothing, and Bi's in Bi₂Se₃ by over half.", "The remaining notes are on the crystal's structure and ground state.", "r²SCAN can give a metal moments that are too large, or that the real one lacks, and can choose the wrong order."], "caution": "Some of these results are doubtful; see the notes after them.", "values": {"sites": {"Nb": {"Vzz_1e21_V_per_m2": 0.5, "asymmetry": 0.66, "isotope": "93Nb", "quadrupole_coupling_size_MHz": 3.84, "highest_NQR_line_MHz": 0.618}, "Fe": {"Vzz_1e21_V_per_m2": 5.63, "asymmetry": 0.08}, "Pt1": {"Vzz_1e21_V_per_m2": -7.1, "asymmetry": 0.04, "Vzz_axis": "along c"}, "Pt2": {"Vzz_1e21_V_per_m2": -5.61, "asymmetry": 0.26, "Vzz_axis": "along c"}, "Pt3": {"Vzz_1e21_V_per_m2": -7.24, "asymmetry": 0.06, "Vzz_axis": "at right angles to c"}}}, "structure": {"cell": {"a": 3.94, "c": 7.822}, "sites": [["Nb", "1a", 0, 0, 0], ["Fe", "1b", 0, 0, 0.5], ["Pt", "1c", 0.5, 0.5, 0], ["Pt", "1d", 0.5, 0.5, 0.5], ["Pt", "4i", 0, 0.5, 0.2498]], "relaxed_in": "r²SCAN", "starting_structure": "a calculated one from the Alexandria database"}, "ground_state": {"method": "r²SCAN", "program": "dft", "energy_above_hull_meV_per_atom": 0, "magnetic_order": "antiferromagnetic"}, "notes_on_the_results": {"notes": ["By Löwdin's projections in the DFT code, Pt1's d orbitals hold 8.93 electrons, and dxy + dx²−y² − (dxz + dyz)/2 − dz² is −0.05, with z along the axis of Vzz; Pt2's d orbitals hold 9.04 electrons, and dxy + dx²−y² − (dxz + dyz)/2 − dz² is +0.06, with z along the axis of Vzz; Pt3's d orbitals hold 8.98 electrons, and dxy + dx²−y² − (dxz + dyz)/2 − dz² is 0.00, with z along the axis of Vzz. These counts move charge from anions to cations, so they compare only between sites with like neighbours, and to about 0.03 electron. A positive imbalance makes Vzz more positive, but uneven p orbitals, which aren't counted, often outweigh it.", "The gradient at Pt1, Pt2 and Pt3 is what is left of large parts that cancel.", "At Nb and Fe, a coarser mesh of k-points may change the gradient by up to a quarter, or by 0.04 × 10²¹ V/m² where it is small.", "We haven't compared a gradient at Pt1, Pt2 and Pt3 with measurement, so the known error doesn't cover it.", "The gradients are those of the magnetic state, whose order, uneven filling of the orbitals or slight distortion can give a site a gradient or an asymmetry that the structure's symmetry forbids. Where it makes a site's atoms differ, the largest is given. Vzz runs from −7.24 to −6.19 at Pt3. An NQR line leaves out the hyperfine field of that order, which would split it.", "The remaining notes are on the crystal's structure and ground state.", "In its magnetic order, a distortion strains the crystal by up to 0.2%, which is averaged out in the structure that is given."]}, "run_times": {"this_property": ["r²SCAN single point with electric field gradients (16 atoms, 784 k-points, spin-polarised): 3.5 min on 16 vCPUs (Intel Xeon).", "r²SCAN single point with electric field gradients on a coarser k-mesh as a check (16 atoms, 400 k-points, spin-polarised): 2.9 min on 16 vCPUs (Intel Xeon).", "r²SCAN single point (16 atoms, 400 k-points, spin-polarised): 54 s on 16 vCPUs (AMD EPYC).", "Together these used 2.0 vCPU-hours."]}}